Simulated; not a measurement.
{"subject": "Segregation of Ga to the coincidence interface of Mo(110) with bcc Ta(110)", "series": ["Guests at the coincidence interface of Mo(110) with bcc Ta(110), in which the guest changes", "Ga at the interfaces of Mo (bcc), in which the other material or the faces that meet changes"], "method": "Plane-wave PAW r²SCAN, at a cutoff of 450 eV, with no spin–orbit coupling, zero-point energy or entropy. The periodic cell has 87 sites and one guest for every 0.63 nm² of the interface, 8.2 Å from its images. Its size is fixed, and its second interface, whose atoms are held, is 13.6 Å away across the Mo. The learned potential PET-MAD proposed forms at the interface from 34 starts. r²SCAN relaxed 6 of those forms, mostly the likeliest to be lowest. The perfect crystal, in a cell of 128 sites, was searched likewise. The starts had the guest both on sites and in holes, and an atom that it replaces goes to the perfect crystal. The interface has more symmetry than the whole cell, so some of the forms that were relaxed may be near copies. Only the lowest of any that match is listed. A guest beside a vacancy wasn't tried, and a large one may lie lower there. Nor was it tried on the sites of the Ta or inside that, where it may lie lower. Relaxations ran to 0.015 eV/Å, looser than the program's default, on 6 k-points with a Gaussian smearing of 0.25 eV. Each energy is a single point on 38 k-points, at a smearing of 0.15 eV, with a search for lower electronic states, extrapolated to no smearing. In those the program solves a few k-points and interpolates to the rest, which isn't its default, and the search's trials take a coarser mesh. The other cells' meshes are about as dense. The other methods are such single points on r²SCAN's lowest structures, scaled to their own volume of Mo: PBEsol (300 eV, lengths × 0.9932) and RPBE (300 eV, lengths × 1.008). Neighbours are an element's atoms up to 1.25 times as far as its nearest. A segregation energy is a form's energy less that of the guest's lowest form in the perfect crystal, so a negative one means that the interface binds it. Whether the guest would dissolve or precipitate isn't tested.", "known_errors": "In our tests on 6 cases at interfaces, twice the area moved the lowest segregation energy by 0.04 eV on average (8% of the mean size, and at most 0.11 eV), and the change in the work of separation by 0.07 eV on average (8% of the mean size, and at most 0.18 eV). Harder searches on other potentials found a form over 0.05 eV lower, in the bulk or at the interface, in none of 20 random cases, and on the faces in 4 of 20. None of those tests had a compound wire or SiO2. ", "lab_check": "Too few measurements could be compared to pass or fail our segregation energies at interfaces. Against the only one, a loosely measured enthalpy at Al's interface with Al₂O₃, r²SCAN bound the guest too weakly, by 57% of the measured size.", "clean_interface": {"method": "r²SCAN", "surface_cells_of_wire_and_partner": [9, 8], "angle_between_their_shortest_lattice_vectors_deg": 19.5, "wire_strain_percent": 0, "partner_principal_strains_percent": [1.1, 1.1], "wire_thickness_A": 13.6, "partner_thickness_A": 9.3, "wire_atoms_in_a_full_layer": 9, "wire_atoms_added_at_the_interface": 1, "wires_outer_layers": [{"atoms": 1, "spacing_from_the_partners_first_layer_A": 0.08}, {"atoms": 9, "spacing_from_the_partners_first_layer_A": 2.32}], "pairs_across_the_interface": {"Mo-Ta": {"shortest_A": 2.66, "within_3.89_A": {"pairs_per_nm2": 64.9, "mean_A": 3.0}}}, "work_of_separation_J_m2": 5.29, "parted_face": "The faces keep the interface's own arrangement or number of atoms, so they aren't both perfect.", "work_of_adhesion_against_a_perfect_face_J_m2": 5.01, "work_of_parting_one_layer_within_the_wire_J_m2": 6.02, "found_by": "learned potentials' searches over translations and the number of the wire's atoms, with the lowest forms relaxed in r²SCAN. The orientation and termination were chosen, and the interface was kept sharp."}, "doubts": ["Some of these results are doubtful; see the notes after them."], "in_the_perfect_crystal": [{"form": "in place of Mo", "r²SCAN": {"site_without_the_guest": {"neighbours": "14 Mo at a mean 2.91 Å", "Voronoi_volume_A3": 15.6}, "guest_to_neighbours_A": {"Mo": [2.76, 2.76, 2.76, 2.76, 2.76, 2.76, 2.76, 2.76, 3.11, 3.11, 3.11, 3.11, 3.11, 3.11]}, "guest_Voronoi_volume_A3": 15.9, "largest_move_of_the_host_A": 0.04, "guest_Bader_charge_e": -0.21}}], "at_the_interface": [{"form": "in place of Mo, 1.0 Å from the plane, towards the Ta (the roomiest site)", "r²SCAN": {"site_without_the_guest": {"neighbours": "4 Mo at a mean 2.96 Å and 7 Ta at a mean 2.81 Å", "Voronoi_volume_A3": 16.6}, "guest_off_that_site_A": 0.42, "guest_to_neighbours_A": {"Mo": [2.59, 2.6, 2.96, 2.96], "Ta": [2.66, 2.71, 2.71, 2.73, 2.73, 2.94, 3.08]}, "guest_Voronoi_volume_A3": 15.5, "largest_move_of_the_host_A": 0.34, "guest_Bader_charge_e": -0.74, "segregation_energy_eV": -0.46}}, {"form": "in place of Mo, 3.5 Å from the plane", "r²SCAN": {"site_without_the_guest": {"neighbours": "14 Mo at a mean 2.90 Å", "Voronoi_volume_A3": 15.5}, "guest_to_neighbours_A": {"Mo": [2.74, 2.75, 2.75, 2.75, 2.76, 2.76, 2.76, 2.76, 3.08, 3.09, 3.1, 3.1, 3.12, 3.13]}, "guest_Voronoi_volume_A3": 15.7, "largest_move_of_the_host_A": 0.04, "guest_Bader_charge_e": -0.22, "segregation_energy_eV": 0.03}}, {"form": "in place of Mo, 1.3 Å from the plane", "r²SCAN": {"site_without_the_guest": {"neighbours": "11 Mo at a mean 2.88 Å and 3 Ta at a mean 3.05 Å", "Voronoi_volume_A3": 15.9}, "guest_to_neighbours_A": {"Mo": [2.74, 2.74, 2.76, 2.76, 2.78, 2.8, 2.81, 3.1, 3.12, 3.12, 3.15], "Ta": [2.86, 3.04, 3.05]}, "guest_Voronoi_volume_A3": 16.1, "largest_move_of_the_host_A": 0.07, "guest_Bader_charge_e": -0.28, "segregation_energy_eV": 0.06}}, {"form": "in place of Mo, 3.5 Å from the plane (the tightest site)", "r²SCAN": {"site_without_the_guest": {"neighbours": "14 Mo at a mean 2.90 Å", "Voronoi_volume_A3": 15.5}, "guest_to_neighbours_A": {"Mo": [2.74, 2.74, 2.75, 2.75, 2.76, 2.76, 2.76, 2.76, 3.08, 3.1, 3.1, 3.11, 3.13, 3.13]}, "guest_Voronoi_volume_A3": 15.8, "largest_move_of_the_host_A": 0.05, "guest_Bader_charge_e": -0.22, "segregation_energy_eV": 0.1}}], "lowest_form": {"segregation_energy_eV": {"r²SCAN": -0.46, "PBEsol": -0.34, "RPBE": -0.36}, "agreement": "The methods agree on the sign. In r²SCAN, PBEsol and RPBE the interface binds the guest. They span 0.12 eV, or 26% of the largest."}, "cohesion": {"method": "The cell is parted between its two materials by 13 Å of vacuum, with a dipole correction, and relaxed. The change in the work of separation is the guest's energy on the faces less that in its lowest form at the interface (Rice and Wang's measure), so a positive one strengthens it and a negative one embrittles it. This is ideal brittle parting, with no plasticity, and it matters only as far as the guest gathers there. r²SCAN relaxed 3 of the potential's forms on the faces. The two materials stay joined at the cell's second interface.", "lab_check": "This sort missed its lab check, of the sign of a guest's effect on adhesion. With the guest in the lowest form that counted on either face, r²SCAN (in some cases r²SCAN+rVV10) had the right sign in 12 of 13 cases where it lowers a measured adhesion, and in 6 of 11 where it raises one (3 of 11 before we found values on oxides' faces unsound, and stopped counting them). With the guest kept on the wire's face those were 9 of 13 and 9 of 11. Most of the measurements are loose, and a bare face can be far more reactive than a real one.", "doubts": ["Some of these results are doubtful; see the notes after them."], "with_the_guest_on_the_face_of_the_wire": {"form": "in place of Mo, in the outermost plane of the face of Mo, which is only of adatoms", "r²SCAN": {"site_without_the_guest": {"neighbours": "4 Mo at a mean 2.58 Å"}, "guest_to_neighbours_A": {"Mo": [2.55, 2.55, 2.9, 2.9]}, "largest_move_of_the_host_A": 0.07, "guest_Bader_charge_e": -0.16, "change_in_work_function_eV": 0.66, "segregation_energy_eV": -1.69}, "change_in_work_of_separation_eV_per_guest": {"r²SCAN": -1.23, "PBEsol": -1.42, "RPBE": -1.3}, "at_this_coverage": {"r²SCAN": {"J_m2": -0.31, "percent_of_the_clean_work": -5.9}}, "agreement": "The methods agree on the sign. In r²SCAN, PBEsol and RPBE it lowers the work of separation of the interface. They span 0.19 eV, or 13% of the largest."}, "with_the_guest_on_the_face_of_the_other_material": {"form": "1.8 Å beyond the outermost plane of the face of Ta, with one Mo site left empty on the other face", "r²SCAN": {"site_without_the_guest": {"neighbours": "4 Mo at a mean 2.58 Å"}, "guest_to_neighbours_A": {"Ta": [2.57, 2.57, 2.92, 2.92]}, "largest_move_of_the_host_A": 0.18, "guest_Bader_charge_e": -0.46, "change_in_work_function_eV": -0.17, "segregation_energy_eV": -1.53}, "change_in_work_of_separation_eV_per_guest": {"r²SCAN": -1.07, "PBEsol": -1.16, "RPBE": -1.08}, "at_this_coverage": {"r²SCAN": {"J_m2": -0.27, "percent_of_the_clean_work": -5.1}}, "agreement": "The methods agree on the sign. In r²SCAN, PBEsol and RPBE it lowers the work of this parting, which isn't the easiest. They span 0.09 eV, or 8% of the largest."}, "notes_on_the_results": {"doubts": ["The site that is left empty held a loosely bound atom. The value with the guest on the Ta includes that gain, while those of guests that leave no site empty don't."]}}, "structure": {"about": "The lowest form at the interface, relaxed in r²SCAN, in Å, from the guest outwards. The interface is normal to z.", "cell": [[8.186, 0.0, 0.0], [-2.729, 7.718, 0.0], [-0.627, 1.257, 22.919]], "atoms": "Ga 0.00 0.00 0.00; Mo -0.93 -1.32 -2.02; Mo 0.93 1.31 -2.04; Ta 0.19 0.24 2.64; Ta 2.69 -0.05 0.33; Ta -0.94 2.52 0.32; Ta 1.05 -2.49 0.38; Ta -2.70 0.16 0.38; Ta -1.68 -2.38 0.41; Mo -1.82 1.28 -1.95; Mo 1.82 -1.29 -1.95; Ta 1.76 2.49 0.41; Ta -2.61 -0.84 2.91; Ta 0.07 -2.78 2.91; Mo -0.02 -0.03 -4.20; Ta -2.42 2.05 2.87; Ta 0.16 3.22 2.82; Ta 2.76 -1.61 2.88; Ta 3.01 1.24 2.82; Mo 3.63 1.29 -1.96; Mo -0.01 -3.85 -1.95; Ta -3.71 2.69 0.40; Ta 3.78 -2.60 0.41; Mo -0.94 2.55 -4.18; Mo 2.71 -0.04 -4.18; Mo -2.76 -0.04 -4.18; Mo 0.88 -2.62 -4.18; Mo 4.56 -1.29 -1.95; Mo 2.73 -3.87 -1.96; Mo 1.80 2.55 -4.20; Mo -1.85 -2.62 -4.19; Ta -2.61 -3.67 2.81; Ta -1.10 1.21 5.10; Ta 1.55 -0.67 5.10; Ta -1.16 -1.66 5.14; Ta 1.57 2.22 5.12; Mo -3.66 2.53 -4.16; Mo 3.61 -2.61 -4.16; Ta -3.88 0.30 5.13; Mo 0.87 1.23 -6.41; Mo -0.95 -1.34 -6.41; Ta -1.18 4.12 5.13; Mo 1.78 -1.35 -6.41; Mo -1.87 1.23 -6.41; Mo 5.46 -3.86 -1.95; Ta 4.26 -2.60 5.14; Ta -3.90 3.17 5.13; Ta 0.37 0.24 7.40; Mo 3.60 1.23 -6.41; Mo -0.04 -3.92 -6.40; Ta -2.41 -0.54 7.42; Ta 0.16 -2.65 7.42; Mo 4.51 -1.34 -6.40; Mo 2.69 -3.92 -6.41; Ta 0.18 3.12 7.42; Ta 3.02 1.40 7.42; Ta 2.97 -1.60 7.40; Ta -2.49 2.26 7.45; Ta -2.62 -3.44 7.40; Mo -0.07 -0.08 -8.64; Mo -0.97 2.49 -8.63; Mo 2.67 -0.09 -8.64; Mo -2.79 -0.09 -8.63; Mo 0.84 -2.66 -8.64; Mo 1.76 2.48 -8.64; Mo -1.88 -2.66 -8.64; Mo 5.42 -3.92 -6.41; Mo -3.70 2.48 -8.64; Mo 3.57 -2.66 -8.65; Mo -0.81 1.16 9.77; Mo 0.16 -1.40 9.85; Mo 1.92 1.10 9.85; Mo -2.54 -1.53 9.85; Mo -3.49 1.07 9.81; Mo 2.90 -1.46 9.99; Mo 1.15 3.69 9.85; Mo -1.62 3.71 9.81; Mo 0.82 1.19 -10.85; Mo -1.00 -1.39 -10.85; Mo 1.70 -1.37 -10.86; Mo -1.90 1.17 -10.88; Mo -4.30 3.62 9.77; Mo 3.57 1.16 -10.85; Mo -0.07 -3.97 -10.85; Mo 4.46 -1.40 -10.85; Mo 2.64 -3.97 -10.85; Mo 5.41 -4.00 -10.86"}, "notes_on_the_results": {"doubts": ["One added Mo atom has entered the first layer of Ta, so this interface isn't quite sharp, and further mixing wasn't tried."]}, "run_times": ["relaxations with the learned potential PET-MAD, which propose the guest's sites, 3 runs (87 to 128 atoms): 58 to 129 s each on 16 vCPUs (AMD EPYC, Intel Xeon).", "r²SCAN relaxation, 17 runs (87 to 129 atoms): 177 to 926 s each on 8 vCPUs (AMD EPYC, AMD EPYC 9755, Intel Xeon, Intel Xeon 6975P-C).", "r²SCAN single point, with a search for lower electronic states, in the DFT code, 2 runs (128 atoms): 340 to 475 s each on 16 vCPUs (AMD EPYC, Intel Xeon).", "PBEsol stresses of the perfect crystal, for its lattice, in the DFT code (1 atoms): 5 s on 16 vCPUs (AMD EPYC).", "PBEsol single point, with a search for lower electronic states, in the DFT code, 2 runs (128 atoms): 144 to 467 s each on 16 vCPUs (AMD EPYC, Intel Xeon).", "RPBE stresses of the perfect crystal, for its lattice, in the DFT code (1 atoms): 4 s on 16 vCPUs (AMD EPYC).", "RPBE single point, with a search for lower electronic states, in the DFT code, 2 runs (128 atoms): 100 to 157 s each on 16 vCPUs (AMD EPYC, Intel Xeon).", "r²SCAN single point, with a search for lower electronic states, in the DFT code, 7 runs (87 atoms): 690 to 2,765 s each on 8 vCPUs (AMD EPYC, Intel Xeon).", "PBEsol single point, with a search for lower electronic states, in the DFT code, 5 runs (87 atoms): 387 to 863 s each on 8 vCPUs (AMD EPYC, AMD EPYC 9755, Intel Xeon, Intel Xeon 6975P-C).", "RPBE single point, with a search for lower electronic states, in the DFT code, 5 runs (87 atoms): 315 to 826 s each on 8 vCPUs (AMD EPYC, AMD EPYC 9755, Intel Xeon).", "r²SCAN single point, with a search for lower electronic states, in the DFT code, in which at least one calculation stopped for want of memory, 3 runs (87 atoms): 165 to 2,020 s each on 8 vCPUs (AMD EPYC, Intel Xeon 6975P-C).", "r²SCAN single point, with a search for lower electronic states, in the DFT code (87 atoms): 54 s on one H200.", "r²SCAN single point, with a search for lower electronic states, in the DFT code, 2 runs (87 atoms): 56 to 111 s each on one H100."]}